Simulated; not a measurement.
{"formula": "BaCa2WN4", "space_group": "Pmn2_1", "property": "second-order optical susceptibility", "method": {"name": "r²SCAN perturbation theory to third order, for the electrons at low frequency with the ions held", "program": "The DFT code, with our own scripts for the figures over directions", "known_error": "In our tests on 17 crystals with gaps over 1.5 eV in r²SCAN, a main entry was typically 15% from the one measured with infrared light and at worst 3 times it, in NaNO₂, and small entries were far rougher."}, "notes": ["The response has local fields but no excitons, and keeps r²SCAN's own gap, which is about 3.0 eV on its k-mesh, though a mesh can miss the band edges.", "d is half of χ⁽²⁾, in Voigt's notation with x, y and z along a, b and c. Symmetry, and Kleinman's at low frequency, gives the entries that aren't listed, and all change sign in the inverted crystal.", "A powder's d is Kurtz and Perry's root mean square over orientations, which ignores phase matching. The largest d is a size, without its sign.", "The values leave out spin–orbit coupling.", "The remaining notes are on the crystal's structure and ground state.", "The gap in r²SCAN is typically 20 to 30% too narrow, by our tests."], "structure": {"cell": {"a": 7.958, "b": 6.322, "c": 5.859}, "sites": [["Ba", "2a", 0, 0.1558, 0], ["Ca", "4b", 0.2452, 0.3281, 0.4891], ["W", "2a", 0, 0.8058, 0.4744], ["N", "2a", 0, 0.102, 0.5149], ["N", "2a", 0, 0.766, 0.1588], ["N", "4b", 0.195, 0.6808, 0.5943]], "relaxed_in": "r²SCAN", "starting_structure": "a calculated one from the Alexandria database"}, "values": {"powder_d_pm_per_V": 6.99, "largest_d_with_pump_and_harmonic_polarised_alike_pm_per_V": 9.1, "light_polarised_for_that_d": "along c", "d_pm_per_V": {"d33": -9.1, "d31": 7.78, "d32": 6.61}, "refractive_indices_for_light_polarised": {"along a": 2.22, "along b": 2.175, "along c": 2.198}, "miller_ratio_pm_per_V": 0.124}, "ground_state": {"method": "r²SCAN", "program": "dft", "energy_above_hull_meV_per_atom": 44, "magnetic_order": "none"}, "notes_on_the_results": {"notes": ["Miller's ratio is the powder's d over the cube of the mean linear susceptibility. The run bounds its own numerical error at 0.03 pm/V in an entry of d.", "The remaining notes are on the crystal's structure and ground state.", "The crystal lies 44 meV per atom above another structure of this formula, one from the Materials Project in space group Pbca."]}, "run_times": {"this_property": ["r²SCAN DFPT Raman tensors and χ⁽²⁾ with their ground state (16 atoms, 18 k-points, 48-point k-mesh for the density and further k-points of its own for the field's response): 2.8 min on 16 vCPUs (Intel Xeon)."]}}